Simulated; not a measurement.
{"formula": "RbAuI3", "space_group": "C2/m", "property": "an insulator's gap by self-consistent GW, the same whatever the starting functional", "method": {"name": "QSGW, starting from the crystal as relaxed in r²SCAN+rVV10", "program": "VASP 6.6.1; our DFT code", "as_run": ["QSGW, by VASP on top of our DFT code's G₀W₀, on the structure that r²SCAN+rVV10 relaxed in our DFT code, without spin–orbit coupling or phonons. Starting from HSE06, the levels and orbitals are iterated in both G and the screening."], "by_quantity": ["band gap, least direct gap: QSGW"], "in_general": "Quasiparticle self-consistent GW iterates the levels and orbitals until they reproduce themselves, so it doesn't depend on the starting functional. Its screening lacks the attraction between electrons and holes and is too weak, so its gaps were 0.55 eV wider than measured ones on average over 154 crystals (Großmann and colleagues, 2025). Spin–orbit coupling and phonons, which both narrow gaps, are left out. Our DFT code calculates the first step and VASP the further cycles. Our own scripts extrapolate the first step in plane waves and k-points, add the cycles' change, corrected for their coarse mesh, and interpolate onto denser bands."}, "notes": ["QSGW, by VASP on top of our DFT code's G₀W₀, on the structure that r²SCAN+rVV10 relaxed in our DFT code, without spin–orbit coupling or phonons. Starting from HSE06, the levels and orbitals are iterated in both G and the screening."], "values": {"band_gap_by_QSGW_in_eV": 1.57, "least_direct_gap_by_QSGW_in_eV": 1.63}, "structure": {"cell": {"a": 13.411, "b": 7.923, "c": 8.559, "beta": 119.11}, "sites": [["Rb", "4i", 0.2265, 0, 0.7223], ["Au", "2a", 0, 0, 0], ["Au", "2d", 0, 0.5, 0.5], ["I", "4i", 0.2221, 0, 0.1485], ["I", "8j", 0.0355, 0.2625, 0.3094]], "relaxed_in": "r²SCAN+rVV10", "starting_structure": "a measured one from the Crystallography Open Database"}, "notes_on_the_results": {"notes": ["Band gap by QSGW: 1.57 eV, indirect, from a point near k = (0.57, 0, −0.46) to the zone-boundary point k = (0.5, 0.5, 0). The least direct gap is 1.63 eV, at a point near k = (0.01, 0.48, 0). Here k is in the reciprocal axes of the conventional cell.", "Between the two edge states HSE06 gives a gap of 0.87 eV, one step of GW from it gives 1.23 and QSGW gives 1.57.", "Spin–orbit coupling narrows r²SCAN's gap by 0.07 eV, which isn't included."], "on_the_method": {"caveats": ["The numerical error is about ±0.22 eV, its largest part from the first step's extrapolations."], "uncertainty_of_the_calculation": {"band gap": "0.22 eV"}}}, "run_times": {"this_calculation": ["Our DFT code, G₀W₀@HSE06 quasiparticle energies with their ground state, 2 runs (10 atoms, 981 bands, 100 eV screening cutoff): 64 s (2×2×2 k-mesh) and 2.1 min (16 k-points) on 16 vCPUs.", "Our DFT code, G₀W₀@HSE06 quasiparticle energies with their ground state (10 atoms, 32 k-points, 981 bands, 100 eV screening cutoff): 75 s on 60 vCPUs (AMD EPYC).", "Our DFT code, G₀W₀@r²SCAN quasiparticle energies with their ground state, 3 runs (10 atoms, 1 k-point): from 15 s (981 bands, 100 eV screening cutoff) to 55 s (1,991 bands, 165 eV screening cutoff) on 4 vCPUs (Intel Xeon), summing to 1.7 min.", "Our DFT code, G₀W₀@r²SCAN quasiparticle energies with their ground state (10 atoms, 1 k-point, 3,861 bands, 260 eV screening cutoff): 66 s on 16 vCPUs (AMD EPYC).", "Our DFT code, r²SCAN+rVV10 single point with band energies, 2 runs (10 atoms, 60 k-points, bands at 4 k-points): 18 s each on 4 vCPUs (Intel Xeon).", "Our DFT code, r²SCAN single point, 2 runs (10 atoms): 11 s (24 k-points) and 30 s (100 k-points) on 4 vCPUs (AMD EPYC).", "Our DFT code, r²SCAN single point with band energies, 2 runs (10 atoms, 60 k-points): 12 s (bands at 59 k-points) and 18 s (bands at 118 k-points) on 16 vCPUs (AMD EPYC).", "Our DFT code, r²SCAN single point with band energies, 5 runs (10 atoms): from 11 s (48 k-points, bands at 9 k-points) to 30 s (60 k-points, bands at 30 k-points) on 4 vCPUs, summing to 1.7 min.", "Our DFT code, r²SCAN+SOC single point with band energies, 2 runs (10 atoms, 48 k-points): 41 s (bands at 9 k-points) and 49 s (with a search for the band edges over many further k-points) on 16 vCPUs (Intel Xeon)."]}}